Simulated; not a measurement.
{"formula": "Cu2MnSiS4", "space_group": "Pmn2_1", "property": "magnetic ground state among collinear orders", "method": {"name": "r²SCAN", "program": "dft", "known_error": "On insulators without a U in our tests, it told rightly whether a magnet has a net moment or is an antiferromagnet in 124 of 135, missed measured ordered moments by 0.4 μB on average, and gave an order to 9 of 22 that really have none."}, "notes": ["The moments are spins alone, and a site's is that within a sphere whose radius is about 0.4 of its atom's shortest bond."], "caution": "Some of these results are doubtful; see the notes after them.", "structure": {"cell": {"a": 7.491, "b": 6.379, "c": 6.159}, "sites": [["Cu", "4b", 0.2485, 0.1764, 0], ["Mn", "2a", 0, 0.3439, 0.4912], ["Si", "2a", 0, 0.6761, 0.9909], ["S", "2a", 0, 0.3569, 0.8838], ["S", "2a", 0, 0.6904, 0.3389], ["S", "4b", 0.2311, 0.8364, 0.8696]], "relaxed_in": "r²SCAN", "starting_structure": "a calculated one from the Materials Project"}, "values": {"magnetic_order": "antiferromagnetic", "kind_of_order_is_decided_in_this_method": true, "net_moment_μB_per_formula_unit": 0.0, "site_moments_μB": {"Mn": [4.17, -4.17]}, "list_of_orders": [{"order": "the ground state's order (spins opposed in half of the Mn–Mn pairs at 5.24 Å, all at 6.16 Å, none at 6.38 Å and all at 7.49 Å)", "energy_meV_per_magnetic_atom": -5.7}, {"order": "spins opposed in half of the Mn–Mn pairs at 5.24 Å, all at 6.16 Å, all at 6.38 Å and all at 7.49 Å", "energy_meV_per_magnetic_atom": -5.7}, {"order": "spins opposed in half of the Mn–Mn pairs at 5.24 Å, none at 6.16 Å, all at 6.38 Å and all at 7.49 Å", "energy_meV_per_magnetic_atom": -3.3}, {"order": "spins opposed in half of the Mn–Mn pairs at 5.24 Å, all at 6.16 Å, all at 6.38 Å and none at 7.49 Å", "energy_meV_per_magnetic_atom": -3.3}, {"order": "spins opposed in all of the Mn–Mn pairs at 5.24 Å, none at 6.16 Å, all at 6.38 Å and none at 7.49 Å", "energy_meV_per_magnetic_atom": -1.2}, {"order": "parallel spins", "energy_meV_per_magnetic_atom": 0}]}, "measured": ["The measured magnetic order of its Mn atoms is antiferromagnetic, at 2 K, by neutron diffraction, on a powder (Messegee et al., “Multifunctional Cu2TSiS4 (T = Mn and Fe): Polar Semiconducting Antiferromagnets with Nonlinear Optical Property”).", "The measured ordered moment of its Mn atoms is 4.1 ± 0.1 μB, at 2 K, by neutron diffraction, on a powder (Messegee et al., Inorganic Chemistry, 2023).", "A real order can be non-collinear, or repeat over a longer distance than any of the few arrangements that are calculated.", "An ordered moment that is measured by neutrons includes the orbital part, and in an antiferromagnet is lowered by zero-point fluctuations of the spins, while a calculated one is the spin within a sphere."], "ground_state": {"method": "r²SCAN", "program": "dft", "energy_above_hull_meV_per_atom": 0}, "notes_on_the_results": {"notes": ["By their coarse meshes of k-points, the list's energies can be several meV off.", "Spins are opposed in half of the Mn–Mn pairs at 5.24 Å and in all at 6.16 Å. The spins form alternating (101) layers, 4.8 Å apart.", "This is the lowest state found from ten collinear starts. The list's distances and energies, per Mn, are from rougher runs with fewer k-points, on the structure relaxed from parallel spins. With the full k-points, and relaxed only where that promised a gain, this state lies 5.6 meV per Mn below parallel spins. The list leaves out further states, from −3.2 up.", "Without a U, the gap in r²SCAN of a compound with moments on an open d shell can be several times too narrow."]}}